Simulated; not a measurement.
{"formula": "KPbPS4", "space_group": "Pnma", "property": "electronic permittivity and Born charges", "method": {"name": "HSE06 perturbation theory, with the ions held, on the structure from r²SCAN+rVV10", "program": "dft", "known_error": "In our tests of HSE06 on 19 crystals without moments, the electronic permittivity was typically 2% from the measured one, and at worst 35% too low."}, "notes": ["The indices and the reflectance, at normal incidence, hold well below the gap and above the vibrations, and the polarisability is by Clausius and Mossotti's relation. A single permittivity is a mean over directions, and the single index and the reflectance follow from the mean electronic permittivity. The principal indices are listed lowest first, and the birefringence is their spread.", "Tensors have x along a and y in the plane of a and b, and a Born tensor is that of the atom at its site's listed position, with a row for each direction of the field. An element's sites are numbered in the structure's order.", "The values leave out spin–orbit coupling.", "The remaining notes are on the crystal's structure and ground state.", "The gap in r²SCAN+rVV10 is typically 20 to 30% too narrow, by our tests.", "With spin–orbit coupling a gap in r²SCAN+rVV10 is usually too narrow, so it needn't be nearer the real one than the gap without."], "caution": "Some of these results are doubtful; see the notes after them.", "structure": {"cell": {"a": 16.575, "b": 6.608, "c": 6.529}, "sites": [["K", "4c", 0.2113, 0.25, -0.0198], ["Pb", "4c", 0.4779, 0.25, 0.7836], ["P", "4c", 0.4024, 0.25, 0.28], ["S", "4c", 0.0235, 0.25, 0.1483], ["S", "4c", 0.3309, 0.25, 0.5333], ["S", "8d", 0.1221, 0.5026, 0.6031]], "relaxed_in": "r²SCAN+rVV10", "starting_structure": "a measured one from the Crystallography Open Database"}, "values": {"electronic_permittivity": 4.84, "refractive_index": 2.2, "principal_refractive_indices": [2.002, 2.25, 2.332], "birefringence": 0.33, "reflectance_below_the_gap": 0.14, "electronic_polarisability_Å3_per_formula_unit": 23.9, "electronic_permittivity_tensor": [[4.01, 0, 0], [0, 5.06, 0], [0, 0, 5.44]], "born_charges_e": [{"site": "K", "mean": 1.39, "tensor": [[1.77, 0, 0.14], [0, 1.24, 0], [0.11, 0, 1.16]]}, {"site": "Pb", "mean": 3.29, "tensor": [[2.27, 0, 0.14], [0, 3.33, 0], [-0.08, 0, 4.27]]}, {"site": "P", "mean": 2.35, "tensor": [[1.24, 0, -0.46], [0, 2.55, 0], [0.27, 0, 3.24]]}, {"site": "S1", "mean": -1.88, "tensor": [[-1.44, 0, 0.07], [0, -1.69, 0], [0.3, 0, -2.52]]}, {"site": "S2", "mean": -1.61, "tensor": [[-1.55, 0, 0.25], [0, -0.86, 0], [0.17, 0, -2.41]]}, {"site": "S3", "mean": -1.77, "tensor": [[-1.15, -0.06, -0.09], [-0.15, -2.28, -0.14], [0.05, -0.09, -1.87]]}]}, "ground_state": {"method": "r²SCAN+rVV10", "program": "dft", "energy_above_hull_meV_per_atom": 0, "magnetic_order": "none"}, "notes_on_the_results": {"notes": ["Those differ slightly, which adds to the error of any difference between the runs, and can by itself fail a check.", "The field's k-mesh was a little too coarse. So HSE06's response is corrected by two thirds of the change that r²SCAN shows from that mesh to a converged one, since HSE06's electronic permittivity changed by about that share in our tests. Uncorrected, the mean electronic permittivity is 4.77.", "The structure's stability wasn't tested in HSE06. In r²SCAN+rVV10 a vibration at Γ is imaginary, at 32i cm⁻¹."]}, "run_times": {"this_property": ["HSE06 single point (28 atoms, 8 k-points): 29 s on 16 vCPUs (Intel Xeon).", "HSE06 DFPT permittivity and Born charges with their ground state (28 atoms, 8 k-points): 19 min on 32 vCPUs (Intel Xeon).", "r²SCAN DFPT permittivity and Born charges with their ground state (28 atoms, 8 k-points): 2.0 min on 16 vCPUs (Intel Xeon).", "r²SCAN DFPT permittivity and Born charges with their ground state (28 atoms, 24 k-points, further k-points of its own for the field's response): 55 s on 16 vCPUs (AMD EPYC).", "Together these used 11 vCPU-hours."]}}